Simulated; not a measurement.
{"formula": "Sr3Y2UP6", "space_group": "C2/m", "property": "refractive index and optical absorption", "method": {"name": "r²SCAN+rVV10 by independent particles, moved to HSE06's gap, without excitons, local fields, phonons or spin–orbit coupling", "program": "dft", "known_error": "In our tests on 54 crystals with direct gaps over 1.2 eV, it missed the refractive index measured below the gap by 3% on average, while Abbe numbers were about a quarter too high, and absorption near the edge was often only half the measured."}, "notes": ["The onsets share the error of HSE06's gap. In our three tests on gaps that end in an empty f level, HSE06 without spin–orbit coupling lay 0 to 1.1 eV above the measured optical gap.", "Coordinates of k are in the reciprocal axes of the conventional cell.", "The remaining notes are on the crystal's structure and ground state.", "With spin–orbit coupling a gap in r²SCAN+rVV10 is usually too narrow, so it needn't be nearer the real one than the gap without."], "caution": "The crystal's structure or ground state is in some doubt; see the notes after the results.", "structure": {"cell": {"a": 7.105, "b": 12.302, "c": 7.322, "beta": 108.87}, "sites": [["Sr", "2a", 0, 0, 0], ["Sr", "4g", 0, 0.3297, 0], ["Y", "4h", 0, 0.1661, 0.5], ["U", "2d", 0, 0.5, 0.5], ["P", "4i", 0.257, 0, 0.7158], ["P", "8j", 0.2301, 0.3417, 0.7162]], "relaxed_in": "r²SCAN+rVV10", "starting_structure": "a calculated one from the Alexandria database"}, "values": {"refractive_index_at_long_wavelengths": 3.28, "electronic_permittivity": 10.8, "refractive_index_at_589_nm": 3.81, "refractive_index_at_589_nm_by_polarisation": {"perpendicular to the ab plane": 3.59, "along b": 3.76, "along a": 4.08}, "birefringence_at_long_wavelengths": 0.226, "birefringence_at_589_nm": 0.484, "abbe_number": null, "onset_of_direct_absorption_at_1_per_μm_eV": 1.46, "onset_above_band_gap_eV": 0.06, "onset_of_direct_absorption_at_10_per_μm_eV": 1.8, "direct_absorption_at_589_nm_per_μm": 31, "efficiency_of_an_ideal_solar_cell_0.5_μm_thick_by_direct_absorption_percent": 30.5}, "ground_state": {"method": "r²SCAN+rVV10", "program": "dft", "energy_above_hull_meV_per_atom": 26, "magnetic_order": "none"}, "notes_on_the_results": {"notes": ["Every transition is moved up by 0.56 eV, which makes the least direct gap 1.44 eV, as in HSE06. The band gap in HSE06 is 1.39 eV, and without phonons nothing is absorbed between the two.", "The transition across r²SCAN+rVV10's least direct gap, at a point near k = (0.07, 1, 0.4), is weak: its Kane energy 2|p|²/m is 0.09 eV, as a mean over polarisations. The first transition at that point whose mean Kane energy is 1 eV or more lies 2.17 eV higher.", "The polarisations' onsets lie close together: their spread, from where one reaches 1 per μm to where all do, is 0.07 eV.", "Up to 8 eV, the mean ε₂, smoothed by 0.1 eV, has peaks of 14 at 2.4 eV and 8.3 at 6.0 eV.", "Light of 589 nm lies above the direct gap, so the index there is the real part of a complex one, which we haven't tested and which can change fast with the wavelength. The mean index doesn't rise from 656 nm to 486, where it is 4.50 and 3.34, so it has no Abbe number.", "Sunlight (AM1.5G) offers 33.1 mA/cm² above the band gap of 1.39 eV, of which a film 500 nm thick on a mirror, with no reflection at its front, absorbs 30.3 by direct transitions. With only the radiative loss of a perfect absorber with that gap, a film's efficiency would be 30.5%.", "With an empty 5f shell, the real absorption can begin far under HSE06's gap. UO₃'s begins about 1 eV under it (Wei et al., Chem. Sci. 16, 6744, 2025), and uranyl salts absorb from 2.5 eV (Skrodzki et al., Sci. Rep. 8, 11629, 2018), though our HSE06 gives UO₂F₂ a gap of 5.0 eV. If p, d or f levels of uranium form a band edge, spin–orbit coupling mixes them, which can brighten a weak or forbidden transition, though not one that parity forbids. r²SCAN+rVV10 misplaces the f levels of uranium, so the transitions from or to them are unreliable.", "Spin–orbit coupling, which is left out, narrows the band gap by 0.12 eV, but hardly changes the least direct one.", "The remaining notes are on the crystal's structure and ground state.", "At its size, the gap in r²SCAN+rVV10 is typically 20 to 40% too narrow, by our tests, and can be under half the real one."]}, "run_times": {"this_property": ["HSE06 single point with band energies (12 atoms, 63 k-points, bands at 10 k-points): 2.6 min on 16 vCPUs (AMD EPYC).", "r²SCAN+rVV10 single point with independent-particle optics (12 atoms, 5×5×5 k-mesh, 141 bands, k·p interpolation between the k-points): 47 s on 16 vCPUs (Intel Xeon).", "r²SCAN+rVV10 single point with independent-particle optics (12 atoms, 5×5×5 k-mesh, 1 k-point for the optics, 56 empty bands): 26 s on 16 vCPUs (Intel Xeon).", "Together these used 61 vCPU-minutes."]}}